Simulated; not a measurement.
{"formula": "C12H8Cl3NO2S", "space_group": "P-1", "property": "orbital make-up of the electronic states", "method": {"name": "r²SCAN+rVV10, with Löwdin's projections of the states", "program": "our DFT code", "known_error": "In our tests on 61 crystals, our DFT code and VASP agreed within 0.05 eV on a centre and 1 point on a share nine times in ten, but another choice of orbitals often changes a share by 10 to 60% of itself, and typically moves a centre by 0.1 eV, or by 0.3 for an early metal's d and 0.7 for a metal's p."}, "notes": ["Our DFT code projects the states on free atoms' orbitals, made orthogonal by Löwdin's method, and our own script averages over energy, so counts and shares are approximate.", "A shell's centre is the mean energy of the middle 80% of its filled states, over all its element's atoms, and its marks are the means around their 10% and 90% points. Its count includes its share of the bonds, so a formally empty shell has one too.", "Energies are from the valence-band top, and states are counted down to −12 eV. A shell may have gaps between its marks, so its centre is a mean and needn't be a level. Weight in a distant band can pull a mark far out, and the centre too.", "The shares of the highest filled and the lowest empty state are means over any states that are degenerate with them. Those within 0.3 eV can differ, since a flatter band nearby can outweigh that state.", "The rest of the states lies in shells that aren't named, such as most elements' outer s, or in no orbital, as between the atoms.", "The remaining notes are on the crystal's structure and ground state.", "In a crystal of molecules, the gap in r²SCAN+rVV10 was typically 35 to 45% narrower than by G₀W₀ in our tests."], "caution": "Some of these results are doubtful; see the notes after them.", "structure": {"cell": {"a": 6.258, "b": 10.228, "c": 11.288, "alpha": 68.95, "beta": 78.7, "gamma": 77.91}, "sites": [["C", "2i", 0.0128, 0.2929, 0.0126], ["C", "2i", 0.0379, 0.7624, 0.1706], ["C", "2i", 0.0434, 0.9616, 0.6485], ["C", "2i", 0.064, 0.2995, 0.3263], ["C", "2i", 0.0917, 0.7736, 0.0425], ["C", "2i", 0.1237, 0.3177, 0.7552], ["C", "2i", 0.1528, 0.7268, 0.6341], ["C", "2i", 0.1725, 0.0655, 0.3144], ["C", "2i", 0.1765, 0.3711, 0.9377], ["C", "2i", 0.2061, 0.8565, 0.6231], ["C", "2i", 0.2281, 0.1955, 0.2995], ["C", "2i", 0.2337, 0.3847, 0.8084], ["H", "2i", 0.0346, 0.7156, 0.8879], ["H", "2i", 0.0834, 0.064, 0.6365], ["H", "2i", 0.1246, 0.8119, 0.2128], ["H", "2i", 0.1063, 0.4011, 0.3152], ["H", "2i", 0.2614, 0.4231, 0.9788], ["H", "2i", 0.3236, 0.5998, 0.5229], ["H", "2i", 0.3749, 0.8758, 0.591], ["H", "2i", 0.3952, 0.2172, 0.2657], ["O", "2i", 0.3948, 0.588, 0.3479], ["O", "2i", 0.4963, 0.5498, 0.8024], ["N", "2i", 0.324, 0.6226, 0.6038], ["S", "2i", 0.4371, 0.4919, 0.7169], ["Cl", "2i", 0.1774, 0.3355, 0.5945], ["Cl", "2i", 0.2949, 0.8725, 0.951], ["Cl", "2i", 0.379, 0.9312, 0.2906]], "relaxed_in": "r²SCAN+rVV10", "starting_structure": "a measured one from the Crystallography Open Database"}, "values": {"filled_shells": {"C 2p": {"electrons_per_atom": 2.8, "centre_eV": -4.47, "lower_mark_eV": -9.2, "upper_mark_eV": -0.5}, "H 1s": {"electrons_per_atom": 0.7, "centre_eV": -5.66, "lower_mark_eV": -9.7, "upper_mark_eV": -3.0}, "O 2p": {"electrons_per_atom": 4.8, "centre_eV": -3.18, "lower_mark_eV": -6.7, "upper_mark_eV": -1.6}, "N 2p": {"electrons_per_atom": 4.0, "centre_eV": -4.71, "lower_mark_eV": -9.7, "upper_mark_eV": -0.8}, "S 3p": {"electrons_per_atom": 1.6, "centre_eV": -7.16, "lower_mark_eV": -10.2, "upper_mark_eV": -3.8}, "Cl 3p": {"electrons_per_atom": 5.0, "centre_eV": -2.74, "lower_mark_eV": -6.1, "upper_mark_eV": -0.8}}, "shares_within_0.3_eV_of_the_valence_band_top_percent": {"C 2p": 64, "Cl 3p": 26, "N 2p": 5, "O 2p": 3, "the rest": 1}, "shares_within_0.3_eV_of_the_conduction_band_bottom_percent": {"C 2p": 78, "Cl 3p": 5, "S 3p": 4, "O 2p": 3, "N 2p": 2, "the rest": 8}, "shares_of_the_highest_filled_state_percent": {"C 2p": 60, "Cl 3p": 29, "N 2p": 8, "O 2p": 3, "the rest": 1}, "shares_of_the_lowest_empty_state_percent": {"C 2p": 76, "Cl 3p": 5, "S 3p": 4, "O 2p": 3, "N 2p": 2, "H 1s": 1, "the rest": 8}}, "ground_state": {"method": "r²SCAN+rVV10", "program": "our DFT code", "energy_above_hull_meV_per_atom": 303, "magnetic_order": "none"}, "notes_on_the_results": {"notes": ["What a shell has below the lowest energy that is counted, as in the 2s bands of N, O and F, is left out, so its count can be short. That limit may run through a band here, so the marks and centres of S 3p may depend on it.", "The remaining notes are on the crystal's structure and ground state.", "Its volume ends 8% smaller than in the measured structure from which it began. The calculation leaves out thermal and zero-point expansion."]}, "run_times": {"this_property": ["Our DFT code, r²SCAN+rVV10 single point with density of states (54 atoms, 36 k-points, 324-point k-mesh for the density of states): 2.6 min on 16 vCPUs (AMD EPYC)."]}}